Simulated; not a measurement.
{"formula": "Cs6Au2OBr2", "space_group": "C2/m", "property": "Mössbauer parameters", "of": {"nucleus": "197Au"}, "method": {"name": "r²SCAN+rVV10", "program": "dft", "known_error": "Those of linear gold(I) were 11 to 38% too small, and those of square-planar gold(III) up to 1.9 mm/s off, most of all where the measured one is near zero."}, "notes": ["Spin–orbit coupling is left out, which can move the gradients at and beside Au. In our tests it moved some heavy elements' by next to nothing, and Bi's in Bi₂Se₃ by over half.", "The line was fitted to shifts from −1.47 to +2.45 mm/s, so one outside that range may be further off.", "The remaining notes are on the crystal's structure and ground state.", "In our tests on compounds of Rh, Ir, Pd, Pt or Au with oxygen or a halogen, the gap in r²SCAN+rVV10 was typically 30 to 50% narrower than HSE06's, which may itself be too wide."], "values": {"sites": {"Au": {"isomer_shift_mm_per_s": null, "quadrupole_splitting_mm_per_s": -0.23, "Vzz_1e21_V_per_m2": -2.11, "asymmetry": 0.22, "Vzz_axis": "at 62° to its shortest bond (to Cs)"}}}, "structure": {"cell": {"a": 8.845, "b": 14.096, "c": 8.408, "beta": 109.71}, "sites": [["Cs", "4i", 0.1827, 0, 0.2829], ["Cs", "8j", 0.2119, 0.1453, 0.7173], ["Au", "4g", 0, 0.1902, 0], ["O", "2c", 0, 0, 0.5], ["Br", "4h", 0, 0.343, 0.5]], "relaxed_in": "r²SCAN+rVV10", "starting_structure": "a calculated one from the Alexandria database"}, "ground_state": {"method": "r²SCAN+rVV10", "program": "dft", "energy_above_hull_meV_per_atom": 97, "magnetic_order": "none"}, "notes_on_the_results": {"notes": ["The parameters are for atoms at rest. Velocities are for the γ ray of 77.3 keV. The splitting has the sign of eQVzz, for the ground level's tabulated quadrupole moment Q of +547 mb (Stone, IAEA, INDC(NDS)-0833, 2021).", "At Au the isomer shift comes out as +8.62 mm/s.", "By Löwdin's projections in the DFT code, Au's d orbitals hold 9.83 electrons, and dxy + dx²−y² − (dxz + dyz)/2 − dz² is −0.01, with z along the axis of Vzz. These counts move charge from anions to cations, so they compare only between sites with like neighbours, and to about 0.03 electron. A positive imbalance makes Vzz more positive, but uneven p orbitals, which aren't counted, often outweigh it.", "The isomer shift is against a source in Pt, from the density at the nucleus by a straight line that is fitted to the measured shifts of 12 sites. It misses those by nearly a fifth of their range, so the shift isn't given as a value."]}, "run_times": {"this_property": ["r²SCAN+rVV10 single point with electric field gradients (11 atoms, 84 k-points): 49 s on 4 vCPUs (Intel Xeon).", "r²SCAN+rVV10 single point (11 atoms, 84 k-points): 21 s on 16 vCPUs (Intel Xeon).", "Together these used 8.9 vCPU-minutes."]}}